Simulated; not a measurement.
{"formula": "Pt(NH3)4Cl2", "space_group": "I4/mmm", "property": "effective masses", "method": {"name": "r²SCAN+rVV10 without spin–orbit coupling or phonons, as the bare bands' conductivity masses, averaged over each edge's carriers at 300 K", "program": "The DFT code and BoltzTraP2 26.3.1"}, "notes": ["A carrier's mass is the harmonic mean over directions.", "The distance to the next band is the least at one k-point, among the states within 0.1 eV of the edge.", "Spin–orbit coupling on its heavy atoms can change the masses markedly.", "Values are capped at 50 mₑ. A heavier mass is only rough, and the interpolation's noise can make it far too light.", "Coordinates of k are in the reciprocal axes of the conventional cell.", "The remaining notes are on the crystal's structure and ground state.", "In a crystal of molecules, the gap in r²SCAN+rVV10 was typically 35 to 45% narrower than by G₀W₀ in our tests.", "With spin–orbit coupling a gap in r²SCAN+rVV10 is usually too narrow, so it needn't be nearer the real one than the gap without."], "caution": "Some of these results are doubtful; see the notes after them.", "structure": {"cell": {"a": 10.007, "c": 8.393}, "sites": [["Pt", "4e", 0, 0, 0.2011], ["N", "16n", 0, 0.2048, 0.2069], ["H", "16n", 0, 0.2337, 0.3234], ["H", "32o", 0.0833, 0.2434, 0.1529], ["Cl", "8h", 0.2744, 0.2744, 0]], "relaxed_in": "r²SCAN+rVV10", "starting_structure": "a calculated one from the Open Quantum Materials Database"}, "values": {"electron_mass_mₑ": 0.6, "electron_masses_by_direction_mₑ": {"in the ab plane": 0.54, "along c": 0.78}, "electron_density_of_states_mass_mₑ": 0.6, "effective_density_of_conduction_states_at_300_K_per_cm3": 1.2e+19, "conduction_bottom_at": "Γ", "distance_to_the_next_conduction_band_eV": 0.18, "hole_mass_mₑ": 4.7, "hole_masses_by_direction_mₑ": {"in the ab plane": "over 50", "along c": 1.6}, "hole_density_of_states_mass_mₑ": 12, "effective_density_of_valence_states_at_300_K_per_cm3": 9.8e+20, "valence_top_at": "Γ", "distance_to_the_next_valence_band_eV": 0.84}, "ground_state": {"method": "r²SCAN+rVV10", "program": "dft", "energy_above_hull_meV_per_atom": 7, "magnetic_order": "none"}, "notes_on_the_results": {"notes": ["Holes, whose edge lies at Γ: 810 mₑ in the ab plane and 1.57 along c, with a harmonic mean of 4.70. Their density-of-states mass, with all bands and valleys, is 11.5 mₑ. At the edge's own wavevector, the next band lies 0.95 eV lower. Among the states within 0.1 eV of the edge, that vertical distance falls to about 0.84 eV.", "With spin–orbit coupling the valence top is at the zone-boundary point k = (0.5, 0.5, 0), so the holes' masses may differ from these."], "on_the_method": {"known_error": "We have no test on crystals of molecules or on bands as narrow as its holes', whose masses depend strongly on the functional, and whose real carriers often hop as small polarons."}}, "run_times": {"this_property": ["r²SCAN+rVV10 single point with band energies, 5 runs (38 atoms, 3×3×3 k-mesh): from 6 s (bands at 18 k-points) to 42 s (bands at 320 k-points) on 16 vCPUs (Intel Xeon), summing to 1.8 min.", "r²SCAN+rVV10 single point with band energies (38 atoms, 3×3×3 k-mesh, bands at 1 k-point): 14 s on 4 vCPUs (Intel Xeon).", "BoltzTraP2, band interpolation and Boltzmann transport (38 atoms, 3 bands, 198 irreducible k-points): 2 s on 4 vCPUs (AMD EPYC).", "Together these used 29 vCPU-minutes."]}}